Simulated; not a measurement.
{"formula": "Ca3Fe4Mo6O24", "space_group": "P-1", "property": "Bader charges", "method": {"name": "r²SCAN+U (U = 2.5 eV on Fe and 2.7 eV on Mo), with Bader's analysis of the density", "program": "our DFT code", "known_error": "In our tests on over 100 crystals, our DFT code's and VASP's mean charges of an element differed by 0.01 e in the median, and by about 0.3 e at most, in perchlorates, where our DFT code's match a calculation with all the electrons."}, "notes": ["Sites are numbered by element in the order of the structure's list, and are given only where an element's atoms differ by 0.05 e or more.", "A Bader charge is not an oxidation state: in a salt it's usually smaller, and in an alloy it also counts how the atoms share the space.", "Our own script averages the atoms' charges, and gives any maximum of the density on a bond between two like atoms of a non-metal or metalloid to those atoms.", "The remaining notes are on the crystal's structure and ground state.", "The gap in r²SCAN+U may be too narrow, but a U on Mo or W can also open a gap in a crystal that is really a metal.", "r²SCAN+U can choose the wrong magnetic order, or give one to a crystal that really has none."], "caution": "The crystal's structure or ground state is in some doubt; see the notes after the results.", "values": {"mean_charges_e": {"Ca": 1.64, "Fe": 1.55, "Mo": 2.68, "O": -1.13}, "charges_of_unlike_sites_e": {"Mo1": 2.78, "Mo2": 2.54, "Mo3": 2.73, "O1": -1.26, "O2": -1.14, "O3": -1.13, "O4": -1.05, "O5": -1.09, "O6": -1.21, "O7": -1.19, "O8": -1.03, "O9": -1.11, "O10": -1.16, "O11": -1.02, "O12": -1.23}, "mean_basin_volumes_Å3": {"Ca": 12.9, "Fe": 9.9, "Mo": 11.1, "O": 16.2}}, "structure": {"cell": {"a": 7.122, "b": 8.558, "c": 10.458, "alpha": 105.37, "beta": 105.18, "gamma": 106.98}, "sites": [["Ca", "1a", 0, 0, 0], ["Ca", "2i", 0.3322, 0.82, 0.3056], ["Fe", "2i", 0.0268, 0.6989, 0.5067], ["Fe", "2i", 0.3896, 0.4641, 0.1048], ["Mo", "2i", 0.1077, 0.594, 0.8264], ["Mo", "2i", 0.1733, 0.1549, 0.7619], ["Mo", "2i", 0.3739, 0.236, 0.363], ["O", "2i", -0.0029, 0.2552, 0.6717], ["O", "2i", 0.0875, 0.5762, 0.6473], ["O", "2i", 0.1383, 0.5231, 0.1643], ["O", "2i", 0.1585, 0.813, 0.919], ["O", "2i", 0.1364, 0.9489, 0.6442], ["O", "2i", 0.2149, 0.2196, 0.9536], ["O", "2i", 0.1769, 0.0208, 0.2416], ["O", "2i", 0.2707, 0.3497, 0.4711], ["O", "2i", 0.3178, 0.5467, 0.9204], ["O", "2i", 0.4245, 0.8168, 0.535], ["O", "2i", 0.4471, 0.3454, 0.2549], ["O", "2i", 0.4451, 0.2823, 0.7729]], "relaxed_in": "r²SCAN+U (U = 2.5 eV on Fe and 2.7 eV on Mo)", "starting_structure": "a calculated one from the Materials Project"}, "ground_state": {"method": "r²SCAN+U", "program": "our DFT code", "energy_above_hull_meV_per_atom": 121, "magnetic_order": "ferrimagnetic", "kind_of_order_is_decided_in_this_method": false}, "notes_on_the_results": {"notes": ["The basins leave out 2% of the cell, where the density is under 0.001 electrons per bohr³.", "The remaining notes are on the crystal's structure and ground state.", "The crystal's relaxation moved far from the starting structure.", "Started from a learned potential's guess instead, DFT relaxes the crystal into another form, with space group P-1 and 14.98 Å³ per atom, which is 3 meV per atom lower.", "The magnetic order is undecided, since the lowest states are too close to rank with confidence.", "The gap depends on the order: in r²SCAN+U and on the same k-points, another state, with opposed spins and no net moment, has a gap that is 0.06 eV wider."]}, "run_times": {"this_property": ["Our DFT code, r²SCAN+U single point with Bader charges (37 atoms, 96 k-points, spin-polarised): 4.8 min on 16 vCPUs (Intel Xeon)."]}}